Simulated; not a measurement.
{"reaction": "SbF → Sb + F", "what": "Loss of F from antimony monofluoride as a radical, in the gas", "about": "Each species is calculated as one uncharged molecule in vacuum, in its lowest form found, whatever its form in a real solid, liquid or vapour. Molecules are chosen to fill series, and some have never been made.", "series": ["Loss of F from MF as a radical, in the gas", "Loss of X from SbX as a radical, in the gas", "Loss of F from SbFₙ as a radical, in the gas"], "method": {"program": "The DFT code, in Gaussian basis sets, with all electrons and scalar relativity (X2C).", "structures": "Shapes, conformers and spins were searched with the learned potential OrbMol-v2. The lowest few of each spin were then relaxed in PBE0-D3(BJ), which also gave the harmonic vibrations. That used x2c-TZVPPall on C and H, and the energies' basis on other atoms.", "energies": "Single points on those structures, each with a search for lower electronic states, in x2c-TZVPPall (quadruple zeta from K on) with added diffuse functions, and with no counterpoise correction. Open shells are unrestricted, and so is a singlet where that lowers it. Each species has the spin that is lowest in ωB97M-V, which is the main method. ωB97M(2) is a double hybrid.", "CCSD(T)": "On restricted Hartree–Fock orbitals, in x2c-TZVPPall, plus MP2's change on going to x2c-QZVPPall with added diffuse functions. Hf to Hg instead have cc-pwCVTZ-PP and cc-pwCVQZ-PP, with core potentials. The valence is correlated, with any shells just under it, and the rest is frozen. It isn't extrapolated to a complete basis.", "thermal_terms": "An ideal gas at 1 bar, of rigid rotors with PBE0-D3(BJ)'s unscaled harmonic vibrations. The entropy of modes under about 100 cm⁻¹ is damped by Grimme's formula. Only one conformer counts, so entropies and free energies of floppy molecules are rough. All the methods share these terms, and the spin–orbit shift.", "charges_and_bond_orders": "Intrinsic charges and spin populations come from the DFT code's own form of intrinsic atomic orbitals, and bond orders are Wiberg–Mayer indices in similar orbitals.", "spin_orbit_coupling": "Its shift is that of self-consistent two-component PBE0, in a triple-zeta basis with spin–orbit core potentials on heavy atoms. A light degenerate radical has its first-order lowering instead, and a free F, Cl or Br atom has its hydride's shift plus that lowering (an atom's from the DFT code's built-in PBE atom)."}, "check_against_measurements": "On 36 measured main-group bond enthalpies (nearly all to H, halogens or alkyls, and none of them to Ga or In), ωB97M-V is off by a mean of 10 kJ/mol (3.1%), and passes the marks that were set beforehand. Its changes between like molecules are 18% off, and 40 of the 40 clear ones have the right sign. The other methods' mean errors are PBE0-D3(BJ) 4.7% on 39, r²SCAN-D4 5.4% on 39, ωB97M(2) 3.3%, CCSD(T) 3.3% on 38. Cases that the two ωB97M functionals were probably fitted to don't count for those.", "check_of_the_search": "Of 139 random reactions that were searched again, with 2.5 times the effort and other random starts, 0 of 263 species and 2 of 32 saddles came out over 4 kJ/mol lower. The largest fall in a barrier was 41 kJ/mol (13%). The reaction enthalpies moved by a mean of 0.1 kJ/mol (0.04%). That leaves out 1 whose repeat hadn't ended.", "products_less_reactants": {"enthalpy_at_298_K_kJ_per_mol": {"ωB97M-V": 405.8, "PBE0-D3(BJ)": 397.4, "r²SCAN-D4": 410.2, "ωB97M(2)": 400.7, "CCSD(T)": 388.5}, "agreement": "The 5 values agree on its sign. They span 22 kJ/mol, or 5% of ωB97M-V's.", "its_parts_kJ_per_mol": {"ωB97M-V electronic energy": 409.4, "spin–orbit shift": -2.7, "PBE0-D3(BJ) zero-point energy": -3.7, "heating to 298 K": 2.8}, "PBE0-D3(BJ)_entropy_at_298_K_J_per_mol_K": 99, "ωB97M-V_Gibbs_energy_at_1_bar_kJ_per_mol": {"298 K": 376, "500 K": 356, "700 K": 336}, "D3(BJ)_dispersion's_part_of_PBE0's_value_kJ_per_mol": 1.3}, "the_broken_bond_in_PBE0-D3(BJ)": {"ligand": "F", "distances_Å": {"Sb–F": 1.92}, "bond_order": 0.72, "relaxed_force_constant_N_per_m": 362, "ligand's_intrinsic_charge_e": -0.58, "ligand's_Bader_charge_e": -0.71, "electronic_energy_to_part_the_unrelaxed_fragments_kJ_per_mol": 401, "their_relaxation_afterwards_kJ_per_mol": {"the rest": 0, "the ligand": 0}}, "ceilings_on_the_rate": {"method": "A rough ceiling, as no path was searched: the equilibrium constant, times the rate at which the two products would rejoin if every collision of hard spheres 5 Å across did so, and at most kT/h. A barrier to rejoining, a change of spin or the need to line up makes the real rate lower, perhaps by powers of ten. It's the forward rate alone, in the high-pressure limit, so a small molecule at a reactor's pressure can be far slower, and a surface far faster. The rates aren't checked against measurements, and an error of 10 kJ/mol changes one 8-fold at 300 °C. The methods share their entropies, whose error can be tenfold too, and isn't in the spread.", "200 °C": {"log10_of_the_rate_per_s": {"ωB97M-V": -29.6, "PBE0-D3(BJ)": -28.7, "r²SCAN-D4": -30.1, "ωB97M(2)": -29.1, "CCSD(T)": -27.7}, "spread_across_methods_in_powers_of_ten": 2.4, "in_ωB97M-V": {"set_by": "the products' parting", "ΔH_kJ_per_mol": 406, "log10_of_the_prefactor_of_exp(−ΔH/RT)_per_s": 15.2}}, "300 °C": {"log10_of_the_rate_per_s": {"ωB97M-V": -21.8, "PBE0-D3(BJ)": -21.1, "r²SCAN-D4": -22.2, "ωB97M(2)": -21.4, "CCSD(T)": -20.3}, "spread_across_methods_in_powers_of_ten": 2.0, "in_ωB97M-V": {"set_by": "the products' parting", "ΔH_kJ_per_mol": 407, "log10_of_the_prefactor_of_exp(−ΔH/RT)_per_s": 15.2}}, "400 °C": {"log10_of_the_rate_per_s": {"ωB97M-V": -16.4, "PBE0-D3(BJ)": -15.7, "r²SCAN-D4": -16.7, "ωB97M(2)": -16.0, "CCSD(T)": -15.0}, "spread_across_methods_in_powers_of_ten": 1.7, "in_ωB97M-V": {"set_by": "the products' parting", "ΔH_kJ_per_mol": 407, "log10_of_the_prefactor_of_exp(−ΔH/RT)_per_s": 15.2}}}, "species": [{"species": "SbF", "name": "antimony monofluoride", "formula": "FSb", "spin": "triplet", "⟨S²⟩_in_ωB97M-V": 2.004, "spins_tried": ["singlet", "triplet"], "starts_relaxed": {"by the learned potential": 18, "by DFT, until clearly higher": 2}, "in_PBE0-D3(BJ)": {"bonds_to_the_centre": [{"ligand": "F", "count": 1, "distances_Å": {"Sb–F": 1.92}, "bond_order": 0.72, "relaxed_force_constant_N_per_m": 362, "ligand's_intrinsic_charge_e": -0.58}], "centre's_charge_e": {"intrinsic": 0.58, "Bader": 0.71}, "centre's_intrinsic_spin_population": 1.92, "dipole_moment_D": 2.29, "highest_filled_level_eV": -6.44, "orbital_gap_eV": 3.58, "zero_point_energy_kJ_per_mol": 3.7, "entropy_at_298_K_J_per_mol_K": 240, "strongest_harmonic_infrared_bands_[cm⁻¹,km/mol]": [[612, 94]], "atoms_Å": "Sb 0.000 0.000 0.000; F -1.793 -0.517 0.455"}}, {"species": "Sb", "name": "antimony atom", "formula": "Sb", "spin": "quartet", "⟨S²⟩_in_ωB97M-V": 3.751, "spins_tried": ["doublet", "quartet"], "electronic_energies_of_other_low_spins_over_this_one_kJ_per_mol": {"broken-symmetry doublet (a mixture of spins, with ⟨S²⟩ = 1.76 in ωB97M-V)": {"ωB97M-V": 51.6, "PBE0-D3(BJ)": 58.2, "r²SCAN-D4": 51.8, "ωB97M(2)": 62.8}}, "in_PBE0-D3(BJ)": {"centre's_intrinsic_spin_population": 3.0, "dipole_moment_D": 0.0, "highest_filled_level_eV": -6.52, "orbital_gap_eV": 3.9, "zero_point_energy_kJ_per_mol": 0.0, "entropy_at_298_K_J_per_mol_K": 180, "atoms_Å": "Sb 0.000 0.000 0.000"}}, {"species": "F", "name": "fluorine atom", "formula": "F", "smiles": "[F]", "spin": "doublet", "⟨S²⟩_in_ωB97M-V": 0.752}], "run_times": ["search over shapes, conformers and spins, with the learned potential OrbMol-v2 (2 atoms): 11 s on 4 vCPUs (AMD EPYC).", "PBE0-D3(BJ) relaxations and vibrations, in the DFT code, 3 runs (1 to 2 atoms): 4 to 57 s each on 4 vCPUs (AMD EPYC).", "single points in four functionals, with PBE0's charges and bond orders, in the DFT code, 4 runs (1 to 2 atoms): 3 to 34 s each on 4 vCPUs (AMD EPYC).", "PBE0 single points without and with spin–orbit coupling, in the DFT code, 3 runs (1 to 2 atoms): 3 to 14 s each on 4 vCPUs (AMD EPYC).", "CCSD(T) in a triple-zeta basis, and MP2 in a quadruple-zeta one, in the DFT code, 3 runs (1 to 2 atoms): 4 to 16 s each on 4 vCPUs (AMD EPYC).", "PBE0-D3(BJ) single points of the two unrelaxed fragments, in the DFT code (1 atoms): 5 s on 4 vCPUs (AMD EPYC)."]}